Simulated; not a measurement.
{"formula": "Ba2BiMnO6", "space_group": "Fm-3m", "property": "relaxed structure and formation energy", "method": {"name": "r²SCAN+U (U = 1.7 eV on Mn)", "program": "dft", "known_error": "On oxides and halides with a U in our tests, it missed measured formation enthalpies by 0.03 eV per atom and volumes by 1% on average. Its competing phases and elements may have used any of our builds. Put on one zero, their energies agreed within 0.13 meV per atom in nine of ten, but about one magnetic run in fifty ended in another state."}, "notes": ["A learned potential took the relaxation's first steps, and DFT finished it. No distortion of lower symmetry was looked for, except any that an order of spins or orbitals brings, so the crystal may be unstable against one.", "The values with spin–orbit coupling rest on a further run, with no atom moved and the spins started along c. All the others leave it out. In our tests on four compounds of Pb, formation energies lay 0.12 eV per atom below measured enthalpies on average without the coupling, and 0.03 below with it.", "The hull is built from a list of measured and predicted phases of these elements, in the same method. Most of those were relaxed by a learned potential and then loosely by DFT, which in a few left the potential's cell as it was.", "The energies of the metals with a U, and of O₂, F₂ and Cl₂, each have a shift that is fitted to measured formation enthalpies.", "The states at the Fermi level are averaged over about 0.1 eV.", "The formation energy is relative to bcc Ba, rhombohedral Bi, Mn's fitted energy and O₂'s fitted energy.", "Our list of phases has no other structure of this formula, so none was compared.", "r²SCAN+U can choose the wrong magnetic order, or give one to a crystal that really has none."], "caution": "Some of these results are doubtful; see the notes after them.", "values": {"formation_energy_eV_per_atom": -2.259, "energy_above_hull_meV_per_atom": 52, "band_gap_eV": 0.0, "states_at_fermi_level_per_eV_per_atom": 0.09, "unenhanced_sommerfeld_coefficient_mJ_per_K2_per_mol_of_atoms": 0.2, "density_g_per_cm3": 7.51, "volume_Å3_per_atom": 14.02, "magnetic_order": "antiferromagnetic", "kind_of_order_is_decided_in_this_method": true, "net_moment_μB_per_formula_unit": 0.0, "formation_energy_with_spin_orbit_eV_per_atom": -2.211, "band_gap_with_spin_orbit_eV": 0.0, "states_at_fermi_level_with_spin_orbit_per_eV_per_atom": 0.08, "dimensions_of_bonding": 3, "is_polar": false, "nearest_neighbours_Å": {"Mn–O": 1.97, "Bi–O": 2.15, "Ba–O": 2.92}, "neighbours": {"Ba": "12 O at 2.92 Å [BaO₁₂ cuboctahedron]", "Bi": "6 O at 2.15 Å [BiO₆ octahedron]", "Mn": "6 O at 1.97 Å [MnO₆ octahedron]", "O": "1 Mn at 1.97 Å, 1 Bi at 2.15 Å (Mn–O–Bi 180°) and 4 Ba at 2.92 Å"}, "shortest_distances_of_other_pairs_Å": {"Ba–Bi": 3.57, "Ba–Mn": 3.57}, "lowest_mixture_of_other_formulas": [{"formula": "BaBiO3", "space_group": "C2/m", "share_of_atoms": 0.5, "formation_energy_eV_per_atom": -2.083, "structure_is_from": "the Materials Project"}, {"formula": "BaMnO3", "space_group": "P6_3mc", "share_of_atoms": 0.5, "formation_energy_eV_per_atom": -2.539, "structure_is_from": "the Materials Project"}], "energy_above_that_mixture_meV_per_atom": 52}, "structure": {"cell": {"a": 8.247}, "sites": [["Ba", "8c", 0.25, 0.25, 0.25], ["Bi", "4a", 0, 0, 0], ["Mn", "4b", 0.5, 0.5, 0.5], ["O", "24e", 0.2608, 0, 0]], "relaxed_in": "r²SCAN+U (U = 1.7 eV on Mn)", "before_relaxation": {"source": "a calculated one from the Alexandria database", "space_group": "Fm-3m", "cell": {"a": 8.377}, "sites": [["Ba", "8c", 0.25, 0.25, 0.25], ["Bi", "4a", 0, 0, 0], ["Mn", "4b", 0.5, 0.5, 0.5], ["O", "24e", 0.2615, 0, 0]]}}, "notes_on_the_results": {"notes": ["Through its 12 O, Ba shares faces with 6 Ba, 4 Bi and 4 Mn, and corners with 12 Ba. Through its 6 O, Bi shares faces with 8 Ba, and corners with 6 Mn. Through its 6 O, Mn shares faces with 8 Ba, and corners with 6 Bi.", "Occupations of the d shells' natural orbitals, out of 1 for each spin, with U = 1.7 eV on Mn: Mn, majority 0.99 × 3, 0.63 × 2 and minority 0.23 × 2, 0.10 × 3.", "The electrons with a U may settle in several states, and this is the lowest that a search found in this cell.", "Its electrons could fill whole bands, but these overlap the next by at least 0.95 eV.", "The crystal comes out as a metal with its U, which suits insulators: a U favours moments, and an order of charges or orbitals that would open a gap can be missed."]}, "run_times": {"relaxation_and_ground_state": ["The learned potential PET-OMat, first guess at the structure, which DFT may not use (10 atoms): 9 s on 4 vCPUs (AMD EPYC).", "r²SCAN+U single point, 18 runs (spin-polarised): from 10 s (10 atoms, 4×4×4 k-mesh) to 25 s (20 atoms, 64 k-points, light settings) on 4 vCPUs (AMD EPYC), summing to 4.3 min.", "r²SCAN+U single point, 2 runs (20 atoms, 392 k-points, spin-polarised): 18 to 21 s each on 16 vCPUs (AMD EPYC).", "r²SCAN+U search for the lowest filling of the orbitals, 2 runs (16 k-points, spin-polarised, light settings): 7 s (10 atoms) and 8 s (20 atoms) on 4 vCPUs (AMD EPYC).", "r²SCAN+U relaxation, 3 runs (spin-polarised, 6 steps): from 13 s (10 atoms, 7×7×7 k-mesh) to 33 s (20 atoms, 392 k-points) on 16 vCPUs (AMD EPYC), summing to 75 s.", "r²SCAN+U single point (20 atoms, 392 k-points, spin-polarised): 1.8 min on 16 vCPUs (AMD EPYC).", "r²SCAN+U relaxation (20 atoms, 392 k-points, spin-polarised, 7 steps): 5.6 min on 32 vCPUs (AMD EPYC).", "r²SCAN+U single point with band energies (20 atoms, 392 k-points, bands at 98 k-points, spin-polarised): 30 s on 16 vCPUs (AMD EPYC).", "r²SCAN+U single point with density of states (20 atoms, 64 k-points, 512-point k-mesh for the density of states, spin-polarised): 21 s on 16 vCPUs (AMD EPYC).", "r²SCAN+U+SOC single point with density of states (20 atoms, 64 k-points, 512-point k-mesh for the density of states): 1.9 min on 16 vCPUs (AMD EPYC).", "Together these used 5.0 vCPU-hours."]}}